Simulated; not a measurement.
{"formula": "Ti6AlAs2", "space_group": "P-62m", "property": "optical response and colour of a metal", "method": {"name": "r²SCAN", "program": "dft", "known_error": "In our tests on 21 metals, its reflectance near 633 nm missed the measured one by 4 percentage points in the median, but by 19 to 28 in copper, TiN and AuAl₂, and in an earlier test by 38 in VN."}, "notes": ["The spectrum is that of independent particles, without local fields or spin–orbit coupling. The free electrons' damping isn't calculated, but taken as 0.1 eV. The transitions between bands are smeared by 0.1 eV, and their lifetimes, which would smooth peaks and dips, are left out.", "A reflectance is a flat surface's at normal incidence, and the colour is that of its mirror reflection in daylight. They and ε are means over polarisations. The film is free-standing and has that mean ε, and the sunlight is AM1.5G. The sphere is far smaller than the wavelength, and a value for a range is a mean over photon energy. The dip is the lowest clear local minimum from 390 to 750 nm, and its place is only rough.", "The lowest plasmon is taken as the first energy at which ε₁ rises through zero with an ε₂ under 2, or under 5 if that zero is sharp. The strongest peak of energy loss can lie far higher. Over 8 eV ε₁ often grazes zero, so the plasmon can be many eV wide, and another zero could have counted. Its energy hasn't been tested against measurement."], "values": {"unscreened_plasma_energy_of_free_electrons_eV": 2.08, "least_unscreened_plasma_energy_over_polarisations_eV": 1.58, "polarisation_of_plasmon_and_onset": "along c", "lowest_plasmon_eV": 18.53, "interband_onset_eV": null, "reflectance_percent": {"450 nm": 49, "550 nm": 41, "633 nm": 60, "650 nm": 61}, "permittivity_at_633_nm": {"ε1": -6.5, "ε2": 18}, "dip_in_reflectance": {"wavelength_nm": 550, "reflectance_percent": 41}, "interband_ε2": {"0.5 eV": 41, "0.75 eV": 41, "1 eV": 38, "1.25 eV": 46, "1.5 eV": 33, "2 eV": 16, "3 eV": 15, "5 eV": 7.1}, "plasmonic_quality_−ε1/ε2_at_633_nm": 0.37, "colour_CIELAB": {"L*": 74, "a*": 12, "b*": -2, "C*": 12}, "sunlight_absorbed_by_an_opaque_piece_percent": 44, "daylight_through_a_10_nm_film_percent": 33, "width_of_hyperbolic_range_eV": 0.0, "absorption_of_a_small_sphere_in_water_um2_per_um3": {"400 to 700 nm": 15, "700 to 1350 nm": 3.9}, "mean_interband_ε2_from_800_to_2500_nm": 40}, "structure": {"cell": {"a": 6.84, "c": 3.627}, "sites": [["Ti", "3f", 0.4101, 0, 0], ["Ti", "3g", 0.7452, 0, 0.5], ["Al", "1a", 0, 0, 0], ["As", "2d", "1/3", "2/3", 0.5]], "relaxed_in": "r²SCAN", "starting_structure": "a guess, made by putting other elements into a known structure and scaling its cell"}, "ground_state": {"method": "r²SCAN", "program": "dft", "energy_above_hull_meV_per_atom": 38, "magnetic_order": "none"}, "notes_on_the_results": {"notes": ["The free electrons' plasma energy is 2.08 eV (1.6 across c and 2.8 along c). The plasmon is given for light polarised along c, where the crystal conducts best. That polarisation's ε₁ first rises through zero at 0.43 eV, but with an ε₂ of 35 that is too damped to count as a plasmon. The lowest zero that is sharp, or has little loss, is the plasmon at 18.53 eV.", "Up to 8 eV, the mean ε₂ of the transitions between bands has local peaks of 17 at 2.8 eV, 14 at 4.1 eV and 8.9 at 5.5 eV. For light polarised along c, the ε₂ of the transitions between bands is already over 1 at 0.3 eV, the lowest energy that is looked at, so no onset is given. A clear window, in which it stays under 1 just above the plasmon, is looked for only where the plasmon lies under 5 eV.", "Between 0.5 and 5 eV, a small sphere of it in water absorbs with its most prominent peak at 3.44 eV, where its cross-section for each volume is 38 μm² per μm³ and ε is −1.1 + 8.4i for the polarisation that absorbs most. By 5 eV that cross-section has risen further, to 66. The sphere's plasmon needs ε₁ near −3.5 and a small ε₂.", "From 5.54 eV to 6.20 eV, ε₁ is negative for one polarisation and positive for another, and that is the widest of several such stretches. But to count as hyperbolic it has to be larger in size than ε₂ in both, and no such range is 0.05 eV wide. Within that stretch it comes nearest at 6.04 eV, where ε is 1.2 + 8.0i across c and −1.5 + 7.1i along c."]}, "run_times": {"this_property": ["r²SCAN single point with independent-particle optics (9 atoms, 588 k-points, 129 bands, k·p interpolation between the k-points): 66 s on 4 vCPUs (AMD EPYC)."]}}